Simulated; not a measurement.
{"formula": "Y6RuBr10", "space_group": "P-1", "property": "effective masses", "method": {"name": "r²SCAN+rVV10 without spin–orbit coupling or phonons, as the bare bands' conductivity masses, averaged over each edge's carriers at 300 K", "program": "The DFT code and BoltzTraP2 26.3.1"}, "notes": ["A carrier's mass is the harmonic mean over directions.", "The distance to the next band is the least at one k-point, among the states within 0.1 eV of the edge.", "The moments are held in their order, which a real crystal may have lost at 300 K. Another order, even of nearly the same energy, can halve or double a heavy mass.", "Values are capped at 50 mₑ. A heavier mass is only rough, and the interpolation's noise can make it far too light.", "The remaining notes are on the crystal's structure and ground state.", "r²SCAN+rVV10 can choose the wrong magnetic order, or give one to a crystal that really has none."], "caution": "Some of these results are doubtful; see the notes after them.", "structure": {"cell": {"a": 7.266, "b": 9.012, "c": 9.009, "alpha": 108.52, "beta": 97.18, "gamma": 106.27}, "sites": [["Y", "2i", 0.026, 0.6997, 0.9063], ["Y", "2i", 0.1221, 0.043, 0.7516], ["Y", "2i", 0.3772, 0.144, 0.1865], ["Ru", "1a", 0, 0, 0], ["Br", "2i", 0.0899, 0.3716, 0.8202], ["Br", "2i", 0.1977, 0.7297, 0.6376], ["Br", "2i", 0.2658, 0.0871, 0.4651], ["Br", "2i", 0.3671, 0.4677, 0.2792], ["Br", "2i", 0.4505, 0.8168, 0.0886]], "relaxed_in": "r²SCAN+rVV10", "starting_structure": "a calculated one from the Open Quantum Materials Database"}, "values": {"electron_mass_mₑ": 9.1, "electron_masses_by_direction_mₑ": {"at 14° from [11−1]": 5.3, "at 13° from [111]": 12, "at 17° from a": 19}, "electron_density_of_states_mass_mₑ": 7.8, "effective_density_of_conduction_states_at_300_K_per_cm3": 5.5e+20, "distance_to_the_next_conduction_band_of_its_spin_eV": 0.0, "hole_mass_mₑ": 8.0, "hole_masses_by_direction_mₑ": {"at 8° from c": 4.3, "at 16° from [1−10]": 7.9, "at 26° from [110]": "over 50"}, "hole_density_of_states_mass_mₑ": 6.4, "effective_density_of_valence_states_at_300_K_per_cm3": 4e+20, "distance_to_the_next_valence_band_of_its_spin_eV": 0.12}, "ground_state": {"method": "r²SCAN+rVV10", "program": "dft", "energy_above_hull_meV_per_atom": 4, "magnetic_order": "antiferromagnetic"}, "notes_on_the_results": {"notes": ["Holes: 4.29 mₑ at 8° from c, 7.87 at 16° from [1−10] and 65 at 26° from [110], with a harmonic mean of 7.99. Their density-of-states mass, with all bands and valleys, is 6.36 mₑ. At the edge's own wavevector, the next band of its spin lies 0.24 eV lower. Among the states within 0.1 eV of the edge, that vertical distance falls to about 0.12 eV.", "The gap of these bands, 0.32 eV, is well under HSE06's, 0.67, so their edges may be other states than the real ones, or have other shapes.", "The magnetic cell is twice as large as the crystal's primitive cell. That folds the bands, so the next band can be the same one, brought from another wavevector.", "The remaining notes are on the crystal's structure and ground state.", "In r²SCAN+rVV10, a gap as narrow as this crystal's is often half the real one, or less."], "on_the_method": {"known_error": "We have no test on magnets or on bands as narrow as its electrons' and holes', whose masses depend strongly on the functional, and whose real carriers often hop as small polarons."}}, "run_times": {"this_property": ["r²SCAN+rVV10 single point with band energies, 6 runs (34 atoms, 48 k-points, spin-polarised): from 59 s (bands at 1 k-point) to 11 min (bands at 320 k-points) on 16 vCPUs (Intel Xeon), summing to 31 min.", "BoltzTraP2, band interpolation and Boltzmann transport (34 atoms, 10 bands, 353 irreducible k-points): 3 s on 4 vCPUs (AMD EPYC).", "Together these used 8.4 vCPU-hours."]}}